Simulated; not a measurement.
{"formula": "La2Ir5AlB2", "space_group": "P4/mbm", "property": "relaxed structure and formation energy", "method": {"name": "r²SCAN", "program": "our DFT code", "known_error": "On alloys and other crystals with few anions or none in our tests, it missed measured formation enthalpies by 0.05 eV per atom and volumes by 1.5% on average. Its competing phases and elements may have used any of our builds. Put on one zero, their energies agreed within 0.13 meV per atom in nine of ten, but about one magnetic run in fifty ended in another state."}, "notes": ["A learned potential took the relaxation's first steps, and DFT finished it. No distortion of lower symmetry was looked for, except any that an order of spins or orbitals brings, so the crystal may be unstable against one.", "The values with spin–orbit coupling rest on a further run, with no atom moved. All the others leave it out. In our tests on six compounds, our DFT code and VASP differed by 0.01 eV per atom on average in the coupling's effect on the formation energy.", "The hull is built from a list of measured and predicted phases of these elements, in the same method. Most of those were relaxed by a learned potential and then loosely by DFT, which in a few left the potential's cell as it was.", "In our tests the cohesive energies of 22 transition metals missed by 0.4 eV per atom on average, and a compound carries its elements' errors in proportion.", "The states at the Fermi level are averaged over about 0.1 eV.", "A label such as Ir1 counts that element's sites, in the structure's order.", "The formation energy is relative to double hcp La, fcc Ir, fcc Al and α-rhombohedral B.", "Our list of phases has no other structure of this formula, so none was compared."], "values": {"formation_energy_eV_per_atom": -0.63, "energy_above_hull_meV_per_atom": 236, "cohesive_energy_eV_per_atom": 6.58, "band_gap_eV": 0.0, "states_at_fermi_level_per_eV_per_atom": 0.25, "unenhanced_sommerfeld_coefficient_mJ_per_K2_per_mol_of_atoms": 0.59, "density_g_per_cm3": 13.9, "volume_Å3_per_atom": 15.38, "magnetic_order": "none", "formation_energy_with_spin_orbit_eV_per_atom": -0.604, "band_gap_with_spin_orbit_eV": 0.0, "states_at_fermi_level_with_spin_orbit_per_eV_per_atom": 0.27, "dimensions_of_bonding": 3, "is_polar": false, "nearest_neighbours_Å": {"Ir–B": 2.27, "Ir–Al": 2.8, "La–B": 2.82}, "neighbours": {"La": "3 B (1 at 2.82 and 2 at 3.01 Å), 10 Ir (2 at 2.96, 4 at 3.00 and 4 at 3.05 Å) and 2 La at 3.15 Å", "Ir1": "4 B at 2.29 Å, 4 Ir at 2.80 Å and 4 La at 2.96 Å", "Ir2": "2 B at 2.27 Å (88° apart), 2 Al at 2.80 Å, 2 Ir at 2.80 and 2.92 Å and 4 La (2 at 3.00 and 2 at 3.05 Å)", "Al": "8 Ir at 2.80 Å and 2 Al at 3.15 Å", "B": "6 Ir (4 at 2.27 and 2 at 2.29 Å) and 3 La (1 at 2.82 and 2 at 3.01 Å)"}, "shortest_distances_of_other_pairs_Å": {"La–Al": 3.63}, "lowest_mixture_of_other_formulas": [{"formula": "LaIr2B2", "space_group": "Fddd", "share_of_atoms": 0.5, "formation_energy_eV_per_atom": -0.848, "structure_is_by_analogy": true}, {"formula": "LaIr2", "space_group": "Fd-3m", "share_of_atoms": 0.3, "formation_energy_eV_per_atom": -0.781, "structure_is_from": "the Materials Project"}, {"formula": "IrAl", "space_group": "Pm-3m", "share_of_atoms": 0.2, "formation_energy_eV_per_atom": -1.037, "structure_is_from": "the Materials Project"}], "energy_above_that_mixture_meV_per_atom": 236}, "structure": {"cell": {"a": 9.889, "c": 3.146}, "sites": [["La", "4g", 0.1791, 0.6791, 0], ["Ir", "2c", 0, 0.5, 0.5], ["Ir", "8j", 0.067, 0.2244, 0.5], ["Al", "2a", 0, 0, 0], ["B", "4g", 0.3809, 0.8809, 0]], "relaxed_in": "r²SCAN", "before_relaxation": {"source": "a guess, made by putting other elements into a known structure and scaling its cell", "space_group": "P4/mbm", "cell": {"a": 9.965, "c": 3.191}, "sites": [["La", "4g", 0.1756, 0.6756, 0], ["Ir", "2c", 0, 0.5, 0.5], ["Ir", "8j", 0.0704, 0.2155, 0.5], ["Al", "2a", 0, 0, 0], ["B", "4g", 0.375, 0.875, 0]]}}, "notes_on_the_results": {"notes": ["No lower state came from starting with parallel spins.", "Its electrons could fill whole bands, but these overlap the next by at least 0.94 eV."]}, "run_times": {"relaxation_and_ground_state": ["The learned potential PET-MAD, first guess at the structure, which DFT may not use (20 atoms): 12 s on 4 vCPUs (AMD EPYC).", "Our DFT code, r²SCAN single point, 4 runs (20 atoms): from 17 s (32 k-points, spin-polarised) to 45 s (108 k-points, spin-polarised, light settings) on 4 vCPUs (AMD EPYC), summing to 2.0 min.", "Our DFT code, r²SCAN single point (20 atoms, 288 k-points): 19 s on 16 vCPUs (Intel Xeon).", "Our DFT code, r²SCAN relaxation, 2 runs (20 atoms, 5 steps): 9 s (126 k-points) and 26 s (288 k-points) on 16 vCPUs.", "Our DFT code, r²SCAN single point with band energies (20 atoms, 144 k-points, bands at 102 k-points): 17 s on 16 vCPUs (AMD EPYC).", "Our DFT code, r²SCAN single point with density of states (20 atoms, 81 k-points, 648-point k-mesh for the density of states): 13 s on 16 vCPUs (Intel Xeon).", "Our DFT code, r²SCAN+SOC single point with density of states (20 atoms, 81 k-points, 648-point k-mesh for the density of states): 73 s on 16 vCPUs (AMD EPYC).", "Together these used 51 vCPU-minutes."]}}